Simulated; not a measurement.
{"formula": "Zr2TeSe3", "space_group": "Cc", "property": "refractive index and optical absorption", "method": {"name": "r²SCAN with spin–orbit coupling, by independent particles, with the shift that would give HSE06's gap without the coupling, and without excitons, local fields or phonons", "program": "dft"}, "notes": ["Optical spectrum by independent particles, in the DFT code with r²SCAN and spin–orbit coupling, on the structure that r²SCAN+rVV10 relaxed, without excitons, local fields or phonons. Each transition is smeared by 0.1 eV, which limits how well an onset is placed.", "The remaining notes are on the crystal's structure and ground state.", "The ground state's two gaps alone don't show whether spin–orbit coupling has inverted the bands.", "With spin–orbit coupling a gap in r²SCAN+rVV10 is usually too narrow, unless the bands are inverted, so it needn't be nearer the real one than the gap without."], "caution": "Some of these results are doubtful; see the notes after them.", "structure": {"cell": {"a": 13.845, "b": 7.687, "c": 6.658, "beta": 108.36}, "sites": [["Zr", "4a", 0, 0.1217, 0], ["Zr", "4a", 0.0037, 0.3712, 0.4974], ["Te", "4a", 0.3609, 0.126, 0.2396], ["Se", "4a", 0.1169, 0.3764, 0.2369], ["Se", "4a", 0.1176, 0.1267, 0.7458], ["Se", "4a", 0.3824, 0.3759, 0.7543]], "relaxed_in": "r²SCAN+rVV10", "starting_structure": "a calculated one from the Open Quantum Materials Database"}, "values": {"refractive_index_at_589_nm": null, "onset_of_direct_absorption_at_1_per_μm_eV": null}, "ground_state": {"method": "r²SCAN+rVV10", "program": "dft", "energy_above_hull_meV_per_atom": 17, "magnetic_order": "none"}, "notes_on_the_results": {"notes": ["Since the unshifted direct gap with the coupling is so narrow, none of the figures in these notes is given as a value.", "Every transition is moved up by 0.27 eV, which without the coupling would make the least direct gap 0.53 eV, as in HSE06. The coupling narrows r²SCAN's least direct gap by 0.18 eV, to 0.08 eV, which the shift makes 0.35 eV. It narrows r²SCAN's band gap by 0.18 eV, and the same change turns the 0.53 eV in HSE06 into 0.35 eV.", "Averaged over polarisations, absorption reaches 1 per μm (10⁴ cm⁻¹) at 1.09 eV, which is 0.74 eV above the band gap of 0.35 eV, and 10 per μm at 1.44 eV. At 589 nm (2.10 eV) it is 50 per μm. Direct absorption that is under 1 per μm, but can still matter in a thick piece, begins at the least direct gap of 0.35 eV.", "Some polarisation reaches 1 per μm at 1.07 eV, and at 1.40 eV all of them do, a spread of 0.33 eV. The first polarisation lies along b and the last perpendicular to the bc plane, 90° apart.", "Up to 7 eV, the mean ε₂, smoothed by 0.1 eV, has peaks of 17 at 2.0 eV and 10 at 5.1 eV.", "With the ions held, the mean permittivity is 12.12 in the static limit, for a long-wave index of 3.48 and a birefringence of 0.860. At 589 nm the mean refractive index is 3.39 (3.43 along c, 3.67 along b and 3.34 perpendicular to the bc plane), with a birefringence of 0.325. That photon's energy lies above the direct gap, so the index there is the real part of a complex one, and can change fast with the wavelength. The mean index doesn't rise from 656 nm to 486, where it is 4.22 and 2.37, so it has no Abbe number.", "Sunlight (AM1.5G) offers 67.8 mA/cm² above the band gap of 0.35 eV, of which a film 500 nm thick on a mirror, with no reflection at its front, absorbs 45.9. With only the radiative loss of a perfect absorber with that gap, the film's efficiency would be 4.5%.", "Without the coupling, by the same functional and shift, absorption would reach 1 per μm at 1.25 eV, which is 0.72 eV above its band gap of 0.53 eV; the spread between polarisations would be 0.26 eV; at 589 nm the absorption would be 60 per μm and the index 3.75; the film's efficiency would be 9.2%.", "Local fields would lower the index and the absorption most for light polarised perpendicular to its layers. The shift exceeds the unshifted direct gap with the coupling, so the strength of the absorption near the edge is uncertain. The coupling could be strong enough here to have inverted the bands, which this crystal's symmetry wouldn't show. If it has, this isn't an ordinary insulator's spectrum. With the coupling the unshifted direct gap is under 0.15 eV. In this sum one k-point at so narrow a gap stands for its whole cell of the mesh, or is missed, so the absorption near the edge and the permittivity can be out several times over.", "The remaining notes are on the crystal's structure and ground state.", "Another structure of this formula, one from Alexandria in space group C2/m, lies 10 meV per atom below the crystal.", "In r²SCAN+rVV10, a gap as narrow as this crystal's is often half the real one, or less."], "on_the_method": {"known_error": "Our tests don't cover a spectrum that fails its checks."}}, "run_times": {"this_property": ["r²SCAN single point, 2 runs (12 atoms): 13 s (30 k-points) and 28 s (135 k-points) on 4 vCPUs (AMD EPYC).", "r²SCAN single point with band energies (12 atoms, 72 k-points, bands at 112 k-points): 26 s on 16 vCPUs (AMD EPYC).", "r²SCAN single point with band energies (12 atoms, 72 k-points, bands at 26 k-points): 28 s on 4 vCPUs (AMD EPYC).", "HSE06 single point with band energies, 2 runs (12 atoms, 48 k-points): 42 s (bands at 2 k-points) and 48 s (bands at 5 k-points) on 16 vCPUs (AMD EPYC).", "r²SCAN+SOC single point with band energies (12 atoms, 48 k-points, with a search for the band edges over many further k-points): 28 s on 16 vCPUs (AMD EPYC).", "r²SCAN+SOC ground state and band symmetries (12 atoms, 4×4×4 k-mesh): 1.8 min on 16 vCPUs (AMD EPYC).", "r²SCAN+SOC single point with independent-particle optics (12 atoms, 100 k-points, 800-point k-mesh for the optics, 336 bands): 13 min on 16 vCPUs (AMD EPYC).", "r²SCAN single point with independent-particle optics (12 atoms, 100 k-points, 800-point k-mesh for the optics, 168 bands): 1.8 min on 16 vCPUs (AMD EPYC).", "r²SCAN single point with independent-particle optics (12 atoms, 120 k-points, 60-point k-mesh for the optics, 168 bands, k·p interpolation between the k-points): 2.4 min on 4 vCPUs (AMD EPYC).", "Together these used 5.4 vCPU-hours."]}}